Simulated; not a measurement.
{"formula": "TiCoCuZn", "space_group": "F-43m", "property": "relaxed structure and formation energy", "method": {"name": "r²SCAN", "program": "dft", "known_error": "On magnetic metals in our tests, it missed measured formation enthalpies by 0.08 eV per atom and volumes by 2% on average. Its competing phases and elements may have used any of our builds. Put on one zero, their energies agreed within 0.13 meV per atom in nine of ten, but about one magnetic run in fifty ended in another state."}, "notes": ["A learned potential took the relaxation's first steps, and DFT finished it. No distortion of lower symmetry was looked for, except any that an order of spins or orbitals brings, so the crystal may be unstable against one.", "The hull is built from a list of measured and predicted phases of these elements, in the same method. Most of those were relaxed by a learned potential and then loosely by DFT, which in a few left the potential's cell as it was.", "In our tests the cohesive energies of 22 transition metals missed by 0.4 eV per atom on average, and a compound carries its elements' errors in proportion.", "The states at the Fermi level are averaged over about 0.1 eV.", "Our list of phases has no other structure of this formula, so none was compared.", "r²SCAN puts the magnetic metals Cr, Fe and Co too low in energy beside many of their compounds, so one that has been made can seem unstable, most of all where that element is among its competing phases. In our tests, the formation energies of CoSb, Co₂P, Zr₂Co, HfCo₂, FeGe, FeSi and Cr₃Si lay about 0.1 to 0.2 eV per atom above measured ones, but those of Pt's alloys with Cr or Fe (CrPt₃, FePt, FePt₃ and Fe₃Pt) lay about as far below.", "r²SCAN can give a metal moments that are too large, or that the real one lacks, and can choose the wrong order."], "values": {"formation_energy_eV_per_atom": -0.21, "energy_above_hull_meV_per_atom": 49, "cohesive_energy_eV_per_atom": 3.9, "band_gap_eV": 0.0, "states_at_fermi_level_per_eV_per_atom": 0.48, "unenhanced_sommerfeld_coefficient_mJ_per_K2_per_mol_of_atoms": 1.14, "density_g_per_cm3": 7.61, "volume_Å3_per_atom": 12.87, "magnetic_order": "antiferromagnetic", "kind_of_order_is_decided_in_this_method": true, "net_moment_μB_per_formula_unit": 0.0, "dimensions_of_bonding": 3, "is_polar": false, "nearest_neighbours_Å": {"Co–Zn": 2.56, "Ti–Co": 2.56, "Ti–Cu": 2.56}, "neighbours": {"Ti": "4 Co at 2.56 Å, 4 Cu at 2.56 Å and 6 Zn at 2.95 Å", "Co": "4 Zn at 2.56 Å, 4 Ti at 2.56 Å and 6 Cu at 2.95 Å", "Cu": "4 Ti at 2.56 Å, 4 Zn at 2.56 Å and 6 Co at 2.95 Å", "Zn": "4 Co at 2.56 Å, 4 Cu at 2.56 Å and 6 Ti at 2.95 Å"}, "lowest_mixture_of_other_formulas": [{"formula": "TiCo", "space_group": "Pm-3m", "share_of_atoms": 0.5, "formation_energy_eV_per_atom": -0.408, "structure_is_from": "the Materials Project"}, {"formula": "Cu5Zn8", "space_group": "I-43m", "share_of_atoms": 0.342, "formation_energy_eV_per_atom": -0.126, "structure_is_from": "the Materials Project"}, {"formula": "Cu3Zn", "space_group": "Pm-3m", "share_of_atoms": 0.158, "formation_energy_eV_per_atom": -0.076, "structure_is_by_analogy": true}], "energy_above_that_mixture_meV_per_atom": 49}, "structure": {"cell": {"a": 5.904}, "sites": [["Ti", "4a", 0, 0, 0], ["Co", "4c", 0.25, 0.25, 0.25], ["Cu", "4d", 0.75, 0.75, 0.75], ["Zn", "4b", 0.5, 0.5, 0.5]], "relaxed_in": "r²SCAN", "before_relaxation": {"source": "a calculated one from the Open Quantum Materials Database", "space_group": "F-43m", "cell": {"a": 5.885}, "sites": [["Ti", "4a", 0, 0, 0], ["Co", "4c", 0.25, 0.25, 0.25], ["Cu", "4d", 0.75, 0.75, 0.75], ["Zn", "4b", 0.5, 0.5, 0.5]]}}, "notes_on_the_results": {"notes": ["The formation energy is relative to ω-Ti (lower in r²SCAN than its usual form), ferromagnetic fcc Co (lower in r²SCAN than its usual form), fcc Cu and hcp Zn."]}, "run_times": {"relaxation_and_ground_state": ["The learned potential PET-OMat, first guess at the structure, which DFT may not use (4 atoms): 7 s on 4 vCPUs (Intel Xeon).", "r²SCAN single point, 6 runs: from 7 s (4 atoms, 6×6×6 k-mesh, spin-polarised) to 73 s (8 atoms, 864 k-points, spin-polarised) on 4 vCPUs (Intel Xeon), summing to 2.6 min.", "r²SCAN single point (16 atoms, 256 k-points, spin-polarised, light settings): 37 s on 16 vCPUs (Intel Xeon).", "r²SCAN relaxation (4 atoms, 9×9×9 k-mesh, spin-polarised, 5 steps): 16 s on 4 vCPUs (Intel Xeon).", "r²SCAN relaxation (4 atoms, 16×16×16 k-mesh, spin-polarised, 2 steps): 11 s on 16 vCPUs (Intel Xeon).", "r²SCAN single point with band energies (8 atoms, 864 k-points, bands at 207 k-points, spin-polarised): 25 s on 16 vCPUs (Intel Xeon).", "Together these used 31 vCPU-minutes."]}}